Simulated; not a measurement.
{"formula": "SrGaGeH", "space_group": "P3m1", "property": "spontaneous polarisation and its reversal", "method": {"name": "r²SCAN, with a search for a non-polar structure from which the Berry phase could be followed, at 0 K", "program": "The DFT code, with our own scripts for that search", "known_error": "In our tests on eight crystals a second program repeated the reference's energy within about 4 meV per atom, but those references all had sound paths to their crystals, and lay less than 200 meV per atom above them."}, "notes": ["The reference was relaxed with its symmetry held, and is given with its own axes, origin and order of sites.", "The search went on to far references, which take a large shear, or a shift of over 1.2 Å for some atom or 0.56 Å as a root mean square."], "caution": "Some of these results are doubtful; see the notes after them.", "structure": {"cell": {"a": 4.212, "c": 4.993}, "sites": [["Sr", "1a", 0, 0, 0], ["Ga", "1b", "1/3", "2/3", 0.4447], ["Ge", "1c", "2/3", "1/3", 0.562], ["H", "1b", "1/3", "2/3", 0.0981]], "relaxed_in": "r²SCAN", "starting_structure": "a calculated one from the Materials Project"}, "values": {"spontaneous_polarisation_μC_per_cm2": null, "switching_barrier_upper_bound_meV_per_atom": null, "polar_well_depth_upper_bound_meV_per_atom": null, "ideal_switching_field_upper_bound_MV_per_cm": null, "reference_energy_above_the_crystal_meV_per_atom": 78.4, "reference_structure": {"space_group": "P-6m2", "cell": {"a": 4.211, "c": 4.924}, "sites": [["Sr", "1a", 0, 0, 0], ["Ga", "1d", "1/3", "2/3", 0.5], ["Ge", "1f", "2/3", "1/3", 0.5], ["H", "1c", "1/3", "2/3", 0]]}}, "ground_state": {"method": "r²SCAN", "program": "dft", "energy_above_hull_meV_per_atom": 0, "magnetic_order": "none"}, "notes_on_the_results": {"notes": ["No polarisation or barrier is given. The reference is a non-polar structure halfway to the reversed crystal, but it has no gap, or one under 0.15 eV, in r²SCAN (whose gaps are usually too narrow). Each atom is taken straight to a nearby place of its kind in the reversed copy, so routes on which a group turns far, and most on which layers slide, aren't tried.", "With no path to it, a reference this high says little of how firmly the crystal is polar, and no depth is given for the polar well.", "A far one, in space group P2/m, lies 495 meV per atom above the crystal. It gives no polarisation, since it has no gap, or one under 0.15 eV, in r²SCAN (whose gaps are usually too narrow).", "The remaining notes are on the crystal's structure and ground state.", "At its size, the gap in r²SCAN is typically 20 to 40% too narrow, by our tests, and can be under half the real one."]}, "run_times": {"this_property": ["r²SCAN relaxation, 3 runs (4 atoms): from 7 s (294 k-points, 7 steps) to 23 s (240 k-points, 13 steps) on 4 vCPUs (AMD EPYC), summing to 50 s.", "r²SCAN relaxation, 2 runs (4 atoms): 9 s (3,584 k-points, 5 steps) and 26 s (2,430 k-points, 8 steps) on 16 vCPUs (AMD EPYC).", "r²SCAN single point (4 atoms, 648 k-points): 6 s on 4 vCPUs (AMD EPYC).", "Together these used 13 vCPU-minutes."]}}